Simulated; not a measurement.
{"formula": "Mg2Mo3O8", "space_group": "P6_3mc", "property": "band gap's change with temperature", "method": {"name": "the non-adiabatic theory of Allen, Heine and Cardona, with r²SCAN's electrons and harmonic phonons from displaced atoms in a supercell, and a learned potential's thermal expansion", "program": "VASP 6.6.1, with our DFT code for the Born charges, the electronic permittivity and the expansion's effect on the gap; UPET 0.3.1 for the learned potentials; phonopy 4.13.0 to test the phonons; and our own scripts for the force constants, the longest polar waves, Fröhlich's estimate and the expansion", "known_error": "In our tests on tetrahedral group IV, III–V and II–VI semiconductors, 12 slopes near 300 K were typically 12% off measurement, mostly too gentle, and 15 zero-point shifts 40% off (most against the values in Miglio et al., arXiv:2011.12765), mostly too large in size, but other crystals may err far more: in LiH the method missed nearly all of the gap's measured fall from 0 to 300 K."}, "notes": ["Each shift, and each change of the cell, is from the static crystal, whose atoms are at rest. A band edge's shift is positive upward in energy. The edges' wave vectors are the ground state's, and a real or warm crystal may order its valleys otherwise. Excitons, spin–orbit coupling and the phonons' anharmonicity are left out.", "The thermal expansion is by the quasi-harmonic approximation to first order, in the learned potential PET-OMAD, on a structure that the potential relaxed and DFT didn't. Its strains are put on the cell that is given, and DFT gives their effect on the gap.", "Such potentials' expansions are typically 10 to 20% off measurement, and sometimes far more, and they often err on which axis expands more.", "The phonons were calculated in one supercell, of 78 atoms and with one wave vector for its electrons, and interpolated to a mesh of 14×14×8, with a correction for longer polar waves.", "The interpolation has the atoms' dipoles but not their quadrupoles, which overstates the piezoelectric coupling to sound, and can steepen the gap's fall by a few hundredths of a meV/K.", "Fröhlich's binding, αħω, is what the field of the polar phonons alone would give a carrier at its band edge, and is only for comparison. Its mass is the square of the mean of √m over directions and over the edge's bands, a polar phonon's energy from the edge.", "A band edge's k is in the reciprocal vectors of the cell that is given.", "The gap at 300 K is the ground state's gap plus the shift, so it has that gap's error.", "The remaining notes are on the crystal's structure and ground state.", "In our tests on oxides, the gap in r²SCAN with a U missed measured ones by 0.5 eV on average, and was about as often too wide as too narrow.", "A U works against bonds between atoms of Mo or W, and favours moments in their place: in our tests with r²SCAN, it removed the pairs of MoO₂'s measured structure, and took the real La₂Mo₂O₇ from 9 to 67 meV per atom above the hull. This crystal has such bonds, so its energy above the hull is probably too high."], "caution": "Some of these results are doubtful; see the notes after them.", "structure": {"cell": {"a": 5.764, "c": 9.91}, "sites": [["Mg", "2b", "1/3", "2/3", 0], ["Mg", "2b", "1/3", "2/3", 0.4347], ["Mo", "6c", 0.1456, 0.8544, 0.6964], ["O", "2a", 0, 0, 0.0532], ["O", "2b", "1/3", "2/3", 0.8021], ["O", "6c", 0.1677, 0.8323, 0.3128], ["O", "6c", 0.4873, 0.5127, 0.5801]], "relaxed_in": "r²SCAN+U (U = 2.7 eV on Mo)", "starting_structure": "a measured one from the Crystallography Open Database"}, "values": {"slope_at_300_K_meV_per_K": -0.67, "zero_point_shift_meV": -873, "shift_at_300_K_meV": -968, "change_from_0_to_300_K_meV": -95, "band_gap_at_300_K_in_r²SCAN+U_eV": 1.53, "by_vibrations_at_a_fixed_lattice": {"slope_at_300_K_meV_per_K": -0.66, "zero_point_shift_meV": -869, "shift_at_300_K_meV": -963}, "by_thermal_expansion": {"slope_at_300_K_meV_per_K": -0.01, "zero_point_shift_meV": -4, "shift_at_300_K_meV": -5}, "valence_edge_at_a_fixed_lattice": {"at": "a point near k = (0.43, 0, 0)", "slope_at_300_K_meV_per_K": 0.51, "zero_point_shift_meV": 538, "shift_at_300_K_meV": 611}, "conduction_edge_at_a_fixed_lattice": {"at": "M", "slope_at_300_K_meV_per_K": -0.15, "zero_point_shift_meV": -331, "shift_at_300_K_meV": -352}, "frohlich_coupling": {"hole": null, "electron": null}, "frohlich_binding_meV": {"hole": null, "electron": null}, "frohlich_mass_m_e": {"hole": null, "electron": null}, "mean_electronic_permittivity": 5.5, "mean_static_permittivity": 11.4, "mean_polar_phonon_meV": 74, "mean_phonon_meV": 52, "rms_displacement_along_one_axis_pm": {"O": {"0 K": 5.1, "300 K": 6.8}, "Mg": {"0 K": 4.8, "300 K": 6.8}, "Mo": {"0 K": 2.9, "300 K": 5.2}}, "volume_change_in_a_learned_potential_percent": {"0 K": 0.81, "300 K": 1.09}, "axes_change_at_300_K_in_a_learned_potential_percent": {"a": 0.28, "c": 0.52}}, "ground_state": {"method": "r²SCAN+U", "program": "our DFT code", "energy_above_hull_meV_per_atom": 68, "band_gap_eV": 2.5, "magnetic_order": "none"}, "notes_on_the_results": {"notes": ["A second learned potential, PET-MAD, gives its own expansion, likewise of a structure that it relaxed, which moves the gap by −3 meV at 0 K and −4 meV at 300 K, with a slope of −0.008 meV/K.", "Halving that mesh moves the shifts at 0 and 300 K by 5 and 4 meV, and the slope by 0.00 meV/K.", "The valence band is flat, or curves towards the gap, in some direction, so its Fröhlich coupling isn't given, and nothing here shows whether a hole would trap itself, which this theory leaves out.", "Another valley lies close to the conduction edge, and may shift differently.", "The conduction band is flat, or curves towards the gap, in some direction, so its Fröhlich coupling isn't given, and nothing here shows whether an electron would trap itself, which this theory leaves out.", "This calculation leaves out the ground state's Hubbard correction, without which the levels can come in another order, so a state that is shifted may not be the ground state's edge.", "The conduction edge's shift was taken 0.09 Å⁻¹ from it, at the nearest point that the sums' meshes hold, which makes it less sure.", "In VASP's runs for the vibrations, the gap between the wave vectors of the ground state's edges is 1.98 eV before any shift.", "The vibrations are calculated without Hubbard's correction, in the cell that was relaxed with it."]}, "run_times": {"this_property": ["Our DFT code, r²SCAN single point (26 atoms, 75 k-points): 16 s on 4 vCPUs (AMD EPYC).", "Our DFT code, r²SCAN DFPT permittivity and Born charges with their ground state (26 atoms, 75 k-points, further k-points of its own for the field's response): 94 s on 16 vCPUs (Intel Xeon).", "The learned potential PET-OMAD, relaxation, and quasi-harmonic phonons in supercells (26-atom unit cell): 4.5 min on 4 vCPUs (Intel Xeon).", "Our DFT code, r²SCAN+U single point, 7 runs (26 atoms, 196 k-points): 29 to 33 s each on 4 vCPUs (AMD EPYC), summing to 3.6 min.", "Our DFT code, r²SCAN+U single point with band energies, 7 runs (26 atoms, 196 k-points, bands at 35 k-points): 14 to 31 s each on 16 vCPUs, summing to 2.3 min.", "Our DFT code, r²SCAN+U single point with band energies, 3 runs (26 atoms, 196 k-points, bands at 3 k-points): 58 to 62 s each on 4 vCPUs (Intel Xeon), summing to 3.0 min.", "The learned potential PET-MAD, relaxation, and quasi-harmonic phonons in supercells (26-atom unit cell): 4.8 min on 4 vCPUs (Intel Xeon)."]}}